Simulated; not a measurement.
{"formula": "YbO", "space_group": "Fm-3m", "property": "relaxed structure and formation energy", "method": {"name": "r²SCAN", "program": "dft", "known_error": "On oxides and halides in our tests, it missed measured formation enthalpies by 0.07 eV per atom and volumes by 1% on average."}, "notes": ["A learned potential took the relaxation's first steps, and DFT finished it. No distortion of lower symmetry was looked for, except any that an order of spins or orbitals brings, so the crystal may be unstable against one.", "The hull is built from a list of measured and predicted phases of these elements, in the same method. Most of those were relaxed by a learned potential and then loosely by DFT, which in a few left the potential's cell as it was.", "The formation energy is relative to fcc Yb and O₂ molecules.", "Our list of phases has no other structure of this formula, so none was compared.", "r²SCAN binds trivalent Yb too weakly, by about 0.6 eV for each Yb atom beyond its usual error, and divalent YbCl₂ by 0.4, in our tests against measurement."], "caution": "Some of these results are doubtful; see the notes after them.", "values": {"formation_energy_eV_per_atom": -3.176, "energy_above_hull_meV_per_atom": 0, "cohesive_energy_eV_per_atom": 5.61, "band_gap_eV": 0.0, "states_at_fermi_level_per_eV_per_atom": 0.51, "unenhanced_sommerfeld_coefficient_mJ_per_K2_per_mol_of_atoms": 1.2, "density_g_per_cm3": 11.56, "volume_Å3_per_atom": 13.57, "magnetic_order": "none", "formation_energy_with_spin_orbit_eV_per_atom": -3.176, "band_gap_with_spin_orbit_eV": 0.0, "states_at_fermi_level_with_spin_orbit_per_eV_per_atom": null, "dimensions_of_bonding": 3, "is_polar": false, "nearest_neighbours_Å": {"Yb–O": 2.39}, "neighbours": {"Yb": "6 O at 2.39 Å [YbO₆ octahedron]", "O": "6 Yb at 2.39 Å"}, "shortest_distances_of_other_pairs_Å": {"Yb–Yb": 3.37}, "lowest_mixture_of_other_formulas": [{"formula": "Yb3O4", "space_group": "Pnma", "share_of_atoms": 0.875, "formation_energy_eV_per_atom": -3.452, "structure_is_from": "the Materials Project"}, {"formula": "Yb", "space_group": "Im-3m", "share_of_atoms": 0.125, "formation_energy_eV_per_atom": -0.024, "lies_below_the_elements_reference": true, "structure_is_from": "the Materials Project"}], "energy_above_that_mixture_meV_per_atom": -152}, "measured": ["Measured at an unlisted temperature: a = 4.860 Å (Wyckoff, Crystal Structures, volume 1, 1963; COD 9008772). The relaxed volume is 5.4% smaller.", "The measured band gap is 0.25 eV, at an unstated temperature, by optical absorption, on an epitaxial film, taken here to be of the form with space group Fm-3m (Yamamoto et al., Applied Physics Letters, 2019).", "The measured bulk modulus is 130 ± 10 GPa, by x-ray diffraction under pressure (quoted by Baral et al., Amrit Research Journal, 2025).", "A measured gap includes the effects of vibrations and of spin–orbit coupling, which usually narrow it, and an optical one is lower again by the exciton's binding. Where the gap is indirect, a value that isn't said to be direct or indirect may be the lowest direct gap.", "Measured: volume 14.35 Å³/atom (diffraction)."], "structure": {"cell": {"a": 4.771}, "sites": [["Yb", "4a", 0, 0, 0], ["O", "4b", 0.5, 0.5, 0.5]], "relaxed_in": "r²SCAN", "before_relaxation": {"source": "a measured one from the Crystallography Open Database", "space_group": "Fm-3m", "cell": {"a": 4.86}, "sites": [["Yb", "4a", 0, 0, 0], ["O", "4b", 0.5, 0.5, 0.5]]}}, "notes_on_the_results": {"notes": ["The values with spin–orbit coupling rest on a further run, with no atom moved. All the others leave it out. The states vary steeply with energy near the Fermi level, so their average can be far from the density at that level itself.", "The states at the Fermi level are averaged over about 0.1 eV. Its bands overlap so little that this average may be what gives it most of them, so they and the Sommerfeld coefficient are only rough.", "Its volume ends 5% smaller than in the measured structure from which it began, which is beyond the usual error.", "Through its 6 O, Yb shares edges with 12 Yb, and corners with 6 Yb (Yb–O–Yb 180°).", "The relaxed crystal is itself among the listed phases, one from the Materials Project, and the Materials Project or the COD lists a sample in its space group.", "No lower state came from starting with parallel spins.", "It has no gap, as the valence and conduction bands overlap, by at least 0.09 eV. r²SCAN puts ytterbium's filled 4f states too high, which often closes a gap. In that functional the crystal's electrons nearly fill whole bands, so the real one may well be a semiconductor.", "No value is given for the states at the Fermi level with spin–orbit coupling, since the states vary too steeply with energy there for an average to describe them."]}, "run_times": {"relaxation_and_ground_state": ["r²SCAN single point, 4 runs (2 atoms): from 2 s (9×9×9 k-mesh, light settings) to 4 s (9×9×9 k-mesh, spin-polarised, light settings) on 4 vCPUs (AMD EPYC), summing to 12 s.", "r²SCAN relaxation, 2 runs (2 atoms): 9 s (14×14×14 k-mesh, 5 steps) and 14 s (20×20×20 k-mesh, 4 steps) on 4 vCPUs (AMD EPYC).", "r²SCAN single point with band energies (2 atoms, 12×12×12 k-mesh, bands at 232 k-points): 3 s on 4 vCPUs (AMD EPYC).", "r²SCAN single point with density of states (2 atoms, 17×17×17 k-mesh): 4 s on 4 vCPUs (AMD EPYC).", "r²SCAN+SOC single point with density of states (2 atoms, 17×17×17 k-mesh): 18 s on 4 vCPUs (AMD EPYC).", "Together these used 4.0 vCPU-minutes."]}}